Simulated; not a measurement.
{"material": "amorphous SiO₂/largely crystalline HfO₂ with an oxide layer of 50% Tc and 50% Y, at 3.6×10¹⁴ cations/cm²", "family": "thinner and thicker dipole layers between amorphous silica and largely crystalline hafnia", "design": {"dopant": "Tc", "codopant": "Y", "share": 50, "cations": 4}, "added_cations_1e14_per_cm2": {"Tc": 1.81, "Y": 1.81}, "method": "Learned potentials made this structure. NEP89 quenched the two films, and PET-MAD relaxed them, and then, with every mass set to 25 u, melted the middle of the stack at 5000 K, held it at 3200 K for 4.5 ps, cooled it to 1400 K in 9 ps and then to 100 K, and relaxed it. r²SCAN at 500 eV (PAW, Γ point, dipole correction) then relaxed it for up to 12 steps, towards 0.12 eV/Å. Atoms tagged 0 stayed where the potentials put them, and those tagged 2 moved as one body. The undoped stacks' and crystalline oxides' values were calculated beforehand in the DFT code, with the same PAW files. A threshold shift is the vacuum step of a blank, which is the same stack with a layer of HfO₂, less this stack's. In trials with Tc alone, at eight cations a cell, no chain of bonds joined the silica to the hafnia in 8 of 11 cells. The shift of such a cell is that of two separate faces with the oxide between them, and not of a bonded gate stack. The blank's layer has as many cations as this one. What HSE06 adds to the blank is taken from a blank with eight. No cell was tested for whether bonds still join the silica to the hafnia.", "check_against_measurements": "At this dose the method failed its check. With La, Al and Y, mean shifts from the blank were 0.165 V off, where predicting no shift gives 0.166, though the three came out in the measured order. From the stack with no layer, which wasn't the check's zero, they were 0.05 V off. The measured values were interpolated or scaled from other doses, and the other elements and quantities are unchecked at this one. No measured shift was compared for Tc. Measured with Y alone, in other stacks: −0.14 V for 0.1 nm of its oxide, and −0.22 V for 0.7 nm (Zheng et al., IEEE Transactions on Electron Devices, 2022).", "limits": "There is no silicon channel, gate metal or fixed charge, and the layer was put at the interface by hand. The potentials have no explicit long-range electrostatics. PET-MAD's energies favour large dipoles more than r²SCAN's do, so it probably exaggerates differences between layers. The slab's free faces can set its gap. The melt's height is fixed by an assumed volume for each oxide, which the added thickness mostly repeats.", "note": "This is one small glass. Its step scatters from glass to glass by 0.6 to 1.2 V, depending on the layer, so only the mean of many is a prediction. A state's shares are as the DFT code divides it among the atoms, and another division would give other shares.", "zero_of_the_shifts": "The blank only adds HfO₂ to HfO₂, which should shift nothing, yet its vacuum step lies 0.21 ± 0.05 V from that of the stack with no layer, for an unknown cause. So the zero of these shifts is unsure by about that much, and those from the blank were mostly more negative than the measured ones.", "threshold_shift_of_all_cells_V": {"mean": -0.266, "standard_error": 0.083, "cells": 114, "mean_from_the_stack_with_no_layer": -0.044}, "r2SCAN": {"vacuum_step_hafnia_less_silica_eV": -0.441, "slab_gap_eV": 0.752, "highest_filled_state_shares": {"Si": 0.0, "O": 0.96, "Hf": 0.04, "Tc": 0.0, "Y": 0.0}, "lowest_empty_state_shares": {"Si": 0.01, "O": 0.49, "Hf": 0.01, "Tc": 0.49, "Y": 0.0}, "threshold_shift_V": -1.966, "largest_force_left_eV_per_angstrom": 0.637, "dopants": {"Tc": {"effective_coordination_number": 3.94, "oxygen_bond_angstrom": 1.749, "share_of_its_oxygens_on_Si": 0.22, "share_of_its_oxygens_on_Hf": 0.44}, "Y": {"effective_coordination_number": 5.23, "oxygen_bond_angstrom": 2.28, "share_of_its_oxygens_on_Si": 0.17, "share_of_its_oxygens_on_Hf": 0.75}}, "Si_O_Si_bridges": 38, "oxygens_on_one_Si": 20, "O_O_bonds": 0}, "structure_from_the_learned_potentials": {"cell_angstrom": [10.5, 10.5, 29.0], "elements": "Si O O O O O Si O O O O O Si Si O Si O O O Si O O O Si O Si Si Si O O Si Si O Si Si Si O O O Si Si O Si O O Si O O O O O Si O Si O O O O Si O Si O Si O O O O O O O O O O O O O O O Hf Hf O O O O O Hf Hf Hf Hf O O O O O O O Hf O Hf Hf O Hf O Hf Hf O O O O O Hf O O O O O O Hf O O O Hf O O Hf Hf O Hf O O Hf O Hf Hf O Hf O O O O O O Hf Hf Tc O O O Tc Y O Y O O O O O O", "tags": "11011111001111111000010010000111011000100000100000101010101000101110011111122212122121211121221121222221222111211212211212111112221221221112221111111111111111", "positions_angstrom": [[10.397, 2.347, 11.782], [2.252, 4.834, 16.815], [5.498, 1.942, 7.918], [5.055, 8.14, 16.438], [3.721, 3.787, 14.794], [3.525, 7.814, 10.17], [2.428, 6.798, 9.572], [2.5, 9.114, 16.218], [8.62, 5.064, 6.819], [3.021, 6.167, 8.125], [3.744, 1.246, 13.938], [6.136, 4.056, 10.7], [5.046, 8.131, 10.678], [8.694, 5.802, 13.342], [2.226, 5.177, 13.215], [3.468, 7.844, 16.429], [5.629, 6.635, 10.937], [2.45, 4.68, 5.916], [6.457, 4.384, 8.148], [3.416, 8.642, 6.38], [3.221, 0.674, 7.558], [7.882, 5.8, 9.528], [1.993, 8.897, 7.176], [6.089, 3.212, 7.096], [3.221, 6.734, 15.207], [8.752, 9.887, 7.441], [2.376, 6.126, 6.61], [6.188, 8.374, 7.931], [5.011, 3.895, 6.093], [4.232, 1.878, 10.048], [1.111, 5.202, 12.023], [5.087, 2.877, 11.093], [9.232, 0.253, 6.141], [6.828, 5.552, 10.774], [7.087, 3.005, 17.656], [0.744, 7.982, 7.702], [3.233, 3.182, 7.911], [9.786, 8.64, 7.613], [1.069, 7.623, 9.23], [7.53, 5.58, 7.935], [8.826, 3.444, 6.72], [0.48, 1.343, 7.759], [0.002, 1.269, 6.199], [3.533, 9.895, 5.349], [1.85, 5.779, 10.709], [3.462, 3.5, 6.312], [7.404, 2.807, 6.248], [4.726, 8.61, 7.313], [8.807, 0.345, 8.76], [3.287, 2.171, 5.405], [8.602, 7.145, 14.268], [3.953, 1.818, 8.46], [0.621, 1.528, 13.088], [2.821, 0.724, 5.952], [3.865, 3.538, 11.879], [9.991, 2.781, 5.792], [5.938, 1.89, 12.07], [9.069, 2.975, 8.262], [6.121, 7.94, 17.651], [6.768, 6.92, 7.512], [9.789, 1.638, 8.819], [0.836, 6.633, 6.772], [0.245, 2.023, 14.671], [7.237, 9.408, 7.267], [5.007, 9.285, 11.82], [10.436, 1.704, 10.308], [1.002, 3.568, 11.744], [3.229, 7.18, 5.699], [1.272, 0.677, 5.438], [8.913, 2.716, 12.171], [7.681, 5.79, 12.092], [6.026, 8.686, 9.496], [3.871, 5.338, 19.939], [7.553, 8.52, 17.138], [6.378, 0.896, 19.584], [10.137, 5.318, 23.602], [2.08, 5.324, 23.641], [7.648, 3.575, 21.833], [9.749, 1.786, 17.698], [0.932, 0.068, 23.221], [7.722, 0.338, 12.946], [10.175, 3.567, 21.644], [2.082, 8.817, 23.641], [9.75, 6.319, 17.485], [4.882, 5.33, 23.582], [0.024, 9.981, 19.616], [3.513, 8.822, 22.106], [2.358, 7.123, 19.537], [2.362, 0.489, 17.021], [2.98, 2.452, 16.998], [4.884, 1.829, 23.584], [0.434, 3.273, 18.328], [10.174, 7.069, 21.645], [4.923, 7.074, 21.624], [6.124, 6.454, 18.283], [9.197, 1.258, 19.538], [8.765, 5.325, 22.129], [0.765, 1.118, 15.896], [8.765, 1.825, 22.128], [0.933, 7.07, 23.223], [7.65, 7.077, 21.833], [6.173, 0.078, 23.216], [4.882, 8.827, 23.58], [7.707, 2.587, 13.758], [0.934, 3.569, 23.223], [2.394, 0.07, 21.823], [4.922, 3.573, 21.628], [3.134, 7.039, 17.762], [9.608, 10.095, 17.66], [6.227, 3.556, 18.924], [6.175, 3.576, 23.216], [6.105, 3.404, 16.431], [1.197, 5.441, 19.552], [7.322, 5.327, 23.646], [6.201, 1.469, 14.672], [2.397, 3.573, 21.826], [10.138, 8.826, 23.6], [5.475, 0.235, 13.168], [8.724, 9.07, 19.979], [2.084, 1.819, 23.64], [9.168, 2.036, 14.97], [6.175, 7.077, 23.213], [8.198, 5.316, 20.006], [4.379, 0.481, 17.36], [4.62, 0.151, 19.476], [2.726, 2.941, 13.311], [1.289, 0.735, 18.611], [3.514, 1.822, 22.109], [7.325, 1.829, 23.651], [7.647, 0.079, 21.834], [4.636, 2.27, 15.838], [7.322, 8.828, 23.646], [3.513, 5.324, 22.108], [7.648, 10.203, 18.68], [2.394, 7.072, 21.821], [8.765, 8.828, 22.127], [5.9, 9.03, 18.84], [0.879, 8.317, 19.092], [3.52, 1.797, 19.974], [4.921, 0.075, 21.627], [10.142, 1.819, 23.597], [10.173, 0.066, 21.642], [6.046, 5.253, 19.801], [9.826, 4.991, 18.825], [2.077, 5.308, 15.207], [6.493, 8.982, 14.05], [7.612, 1.449, 17.396], [10.199, 5.724, 12.581], [8.159, 9.158, 13.448], [9.526, 8.054, 16.404], [9.455, 9.537, 14.538], [2.506, 3.56, 19.027], [0.629, 6.18, 15.181], [3.445, 8.897, 20.014], [8.192, 4.47, 14.144], [1.069, 3.423, 14.664], [8.593, 3.631, 17.68], [8.556, 8.485, 11.965]]}, "structure_after_r2SCAN": {"cell_angstrom": [10.5, 10.5, 29.0], "elements": "Si O O O O O Si O O O O O Si Si O Si O O O Si O O O Si O Si Si Si O O Si Si O Si Si Si O O O Si Si O Si O O Si O O O O O Si O Si O O O O Si O Si O Si O O O O O O O O O O O O O O O Hf Hf O O O O O Hf Hf Hf Hf O O O O O O O Hf O Hf Hf O Hf O Hf Hf O O O O O Hf O O O O O O Hf O O O Hf O O Hf Hf O Hf O O Hf O Hf Hf O Hf O O O O O O Hf Hf Tc O O O Tc Y O Y O O O O O O", "tags": "11011111001111111000010010000111011000100000100000101010101000101110011111122212122121211121221121222221222111211212211212111112221221221112221111111111111111", "positions_angstrom": [[10.591, 2.148, 11.834], [2.659, 4.492, 16.81], [5.498, 1.942, 7.918], [5.558, 7.572, 16.225], [4.001, 3.498, 14.767], [3.603, 7.602, 10.243], [2.445, 6.71, 9.581], [3.056, 8.704, 16.196], [8.62, 5.064, 6.819], [3.021, 6.167, 8.125], [4.176, 0.987, 13.851], [6.481, 3.796, 10.632], [5.146, 7.86, 10.7], [8.998, 5.589, 13.316], [2.537, 4.855, 13.126], [3.963, 7.395, 16.349], [5.794, 6.384, 10.927], [2.45, 4.68, 5.916], [6.457, 4.384, 8.148], [3.416, 8.642, 6.38], [3.221, 0.674, 7.558], [7.998, 5.733, 9.5], [1.993, 8.897, 7.176], [6.089, 3.212, 7.096], [3.555, 6.334, 15.114], [8.752, 9.887, 7.441], [2.376, 6.126, 6.61], [6.188, 8.374, 7.931], [5.011, 3.895, 6.093], [4.182, 1.893, 10.038], [1.378, 4.911, 11.99], [5.384, 2.644, 10.979], [9.232, 0.253, 6.141], [7.039, 5.346, 10.783], [7.566, 2.532, 17.482], [0.744, 7.982, 7.702], [3.233, 3.182, 7.911], [9.786, 8.64, 7.613], [1.115, 7.588, 9.232], [7.53, 5.58, 7.935], [8.826, 3.444, 6.72], [0.48, 1.343, 7.759], [0.002, 1.269, 6.199], [3.533, 9.895, 5.349], [1.93, 5.586, 10.637], [3.462, 3.5, 6.312], [7.404, 2.807, 6.248], [4.726, 8.61, 7.313], [8.807, 0.345, 8.76], [3.287, 2.171, 5.405], [9.038, 6.954, 14.182], [3.953, 1.818, 8.46], [0.868, 1.165, 12.973], [2.821, 0.724, 5.952], [4.416, 3.387, 12.024], [9.991, 2.781, 5.792], [6.14, 1.356, 11.595], [9.069, 2.975, 8.262], [6.606, 7.434, 17.461], [6.768, 6.92, 7.512], [9.789, 1.638, 8.819], [0.836, 6.633, 6.772], [0.713, 1.579, 14.596], [7.237, 9.408, 7.267], [5.152, 8.936, 11.896], [10.399, 1.664, 10.317], [1.317, 3.26, 11.718], [3.229, 7.18, 5.699], [1.272, 0.677, 5.438], [9.22, 2.586, 12.488], [7.908, 5.522, 12.116], [6.04, 8.549, 9.516], [4.34, 4.789, 19.793], [8.031, 8.033, 16.982], [6.87, 0.381, 19.466], [10.642, 4.741, 23.465], [2.585, 4.747, 23.504], [8.153, 2.999, 21.696], [10.221, 1.321, 17.624], [1.437, -0.508, 23.085], [8.223, 0.088, 12.653], [10.679, 2.991, 21.507], [2.586, 8.241, 23.504], [10.214, 5.911, 17.369], [5.387, 4.753, 23.446], [0.504, 9.466, 19.474], [4.017, 8.246, 21.969], [2.832, 6.592, 19.438], [2.856, 0.112, 16.892], [3.441, 2.084, 16.928], [5.388, 1.252, 23.447], [0.894, 2.824, 18.171], [10.679, 6.493, 21.508], [5.428, 6.498, 21.487], [6.603, 5.979, 18.159], [9.654, 0.759, 19.43], [9.27, 4.749, 21.992], [1.354, 0.566, 15.648], [9.27, 1.249, 21.992], [1.437, 6.494, 23.086], [8.155, 6.501, 21.696], [6.678, -0.499, 23.079], [5.387, 8.25, 23.443], [8.168, 2.49, 14.199], [1.439, 2.993, 23.086], [2.899, -0.507, 21.686], [5.427, 2.996, 21.491], [3.66, 6.565, 17.663], [10.077, 9.628, 17.511], [6.546, 3.089, 18.605], [6.68, 3.0, 23.079], [6.809, 2.926, 16.071], [1.65, 4.94, 19.454], [7.827, 4.751, 23.509], [6.64, 1.151, 14.421], [2.902, 2.996, 21.689], [10.642, 8.249, 23.464], [5.898, -0.057, 12.945], [9.207, 8.554, 19.809], [2.589, 1.242, 23.504], [9.705, 1.715, 15.161], [6.68, 6.501, 23.076], [8.63, 4.752, 19.848], [4.938, 0.165, 16.957], [5.132, -0.399, 19.431], [3.106, 2.638, 13.197], [1.712, 0.293, 18.444], [4.019, 1.246, 21.972], [7.83, 1.252, 23.514], [8.151, -0.498, 21.697], [5.083, 1.827, 15.711], [7.827, 8.252, 23.51], [4.018, 4.748, 21.972], [8.127, 9.696, 18.526], [2.899, 6.496, 21.684], [9.269, 8.252, 21.99], [6.314, 8.574, 18.583], [1.399, 7.83, 18.98], [3.989, 1.208, 19.812], [5.426, -0.501, 21.49], [10.647, 1.243, 23.46], [10.678, -0.511, 21.505], [6.503, 4.736, 19.643], [10.293, 4.547, 18.675], [2.522, 4.868, 15.172], [7.024, 8.731, 13.81], [8.062, 0.97, 17.268], [10.453, 5.389, 12.529], [8.685, 8.992, 13.25], [9.972, 7.616, 16.199], [9.922, 9.299, 14.422], [2.94, 3.042, 18.985], [0.984, 5.56, 15.116], [3.972, 8.334, 19.89], [8.557, 4.39, 14.32], [1.516, 2.981, 14.606], [9.047, 3.168, 17.587], [9.225, 8.204, 11.862]]}, "run_times": ["melt and quench of 2 cells with the learned potential PET-MAD, 64 runs (158 atoms): 2,080 to 5,128 s each on 4 vCPUs (AMD EPYC, Intel Xeon).", "r²SCAN relaxation, 128 runs (158 atoms): 125 to 677 s each on 16 vCPUs (AMD EPYC, Intel Xeon).", "HSE06 single point, 3 runs (158 atoms): 720 to 1,061 s each on 16 vCPUs (AMD EPYC)."]}